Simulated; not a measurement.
{"formula": "PrPd2Si2", "space_group": "I4/mmm", "property": "optical response and colour of a metal", "method": {"name": "r²SCAN", "program": "our DFT code", "known_error": "In our tests on 21 metals, its reflectance near 633 nm missed the measured one by 4 percentage points in the median, but by 19 to 28 in copper, TiN and AuAl₂, and in an earlier test by 38 in VN."}, "notes": ["The spectrum is that of independent particles, without local fields or spin–orbit coupling. The free electrons' damping isn't calculated, but taken as 0.1 eV. The transitions between bands are smeared by 0.1 eV, and their lifetimes, which would smooth peaks and dips, are left out.", "A reflectance is a flat surface's at normal incidence, and the colour is that of its mirror reflection in daylight. They and ε are means over polarisations. The film is free-standing and has that mean ε, and the sunlight is AM1.5G. The sphere is far smaller than the wavelength, and a value for a range is a mean over photon energy.", "The 4f electrons of Pr are held in the core, so every transition from or to them is missing.", "The lowest plasmon is taken as the first energy at which ε₁ rises through zero with an ε₂ under 2, or under 5 if that zero is sharp. The strongest peak of energy loss can lie far higher. Over 8 eV ε₁ often grazes zero, so the plasmon can be many eV wide, and another zero could have counted. Its energy hasn't been tested against measurement.", "The remaining notes are on the crystal's structure and ground state.", "Pr is calculated as trivalent, with its 4f electrons held in the core, so their moment and levels are left out. Its PAW file is pslibrary's, regenerated with an added f projector that was set by agreement with VASP."], "values": {"unscreened_plasma_energy_of_free_electrons_eV": 5.52, "least_unscreened_plasma_energy_over_polarisations_eV": 4.78, "polarisation_of_plasmon_and_onset": "along c", "lowest_plasmon_eV": 14.45, "interband_onset_eV": null, "reflectance_percent": {"450 nm": 34, "550 nm": 48, "633 nm": 54, "650 nm": 56}, "permittivity_at_633_nm": {"ε1": -4.0, "ε2": 8.9}, "interband_ε2": {"0.5 eV": 38, "0.75 eV": 39, "1 eV": 26, "1.25 eV": 18, "1.5 eV": 13, "2 eV": 8.5, "3 eV": 7.7, "5 eV": 7.6}, "plasmonic_quality_−ε1/ε2_at_633_nm": 0.46, "colour_CIELAB": {"L*": 75, "a*": 1, "b*": 15, "C*": 15}, "sunlight_absorbed_by_an_opaque_piece_percent": 40, "daylight_through_a_10_nm_film_percent": 46, "width_of_hyperbolic_range_eV": 0.0, "absorption_of_a_small_sphere_in_water_um2_per_um3": {"400 to 700 nm": 26, "700 to 1350 nm": 6.1}, "mean_interband_ε2_from_800_to_2500_nm": 26}, "structure": {"cell": {"a": 4.245, "c": 9.927}, "sites": [["Pr", "2a", 0, 0, 0], ["Pd", "4d", 0, 0.5, 0.25], ["Si", "4e", 0, 0, 0.3793]], "relaxed_in": "r²SCAN", "starting_structure": "a calculated one from the Materials Project"}, "ground_state": {"method": "r²SCAN", "program": "our DFT code", "energy_above_hull_meV_per_atom": 0, "magnetic_order_without_4f_moments": "none"}, "notes_on_the_results": {"notes": ["The free electrons' plasma energy is 5.52 eV (4.8 across c and 6.8 along c). The plasmon is given for light polarised along c, where the crystal conducts best. That polarisation's ε₁ first rises through zero at 2.71 eV, but with an ε₂ of 4.2 that is too damped to count as a plasmon. With such a loss a zero counts only if its width is under a fifth of its energy, and this one's width is 0.94 eV. The lowest zero that is sharp, or has little loss, is the plasmon at 14.45 eV.", "For light polarised along c, the ε₂ of the transitions between bands is already over 1 at 0.3 eV, the lowest energy that is looked at, so no onset is given. A clear window, in which it stays under 1 just above the plasmon, is looked for only where the plasmon lies under 5 eV.", "At 633 nm, by axis, ε is −1.1 + 10i across c and −10 + 6.6i along c. Depending on the polarisation, it reflects 45% across c and 73% along c, a contrast of 29 points by the unrounded values.", "Between 0.5 and 5 eV, a small sphere of it in water absorbs with its most prominent peak at 2.42 eV, where its cross-section for each volume is 36 μm² per μm³ and ε is −3.3 + 3.7i for the polarisation that absorbs most. By 5 eV that cross-section has risen further, to 46. The sphere's plasmon needs ε₁ near −3.5 and a small ε₂.", "From 2.17 eV to 2.70 eV, ε₁ is negative for one polarisation and positive for another, and that is the widest of several such stretches. But to count as hyperbolic it has to be larger in size than ε₂ in both, and no such range is 0.05 eV wide. Within that stretch it comes nearest at 2.44 eV, where ε is 2.6 + 10i across c and −3.0 + 3.6i along c."]}, "run_times": {"this_property": ["Our DFT code, r²SCAN single point with independent-particle optics (5 atoms, 600 k-points, 42 empty bands): 2.1 min on 4 vCPUs (AMD EPYC)."]}}